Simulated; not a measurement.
{"formula": "Ba2Cu2As3", "space_group": "Cmcm", "property": "orbital make-up of the electronic states", "method": {"name": "r²SCAN+rVV10, with Löwdin's projections of the states", "program": "our DFT code", "known_error": "In our tests on 61 crystals, our DFT code and VASP agreed within 0.05 eV on a centre and 1 point on a share nine times in ten, but another choice of orbitals often changes a share by 10 to 60% of itself, and typically moves a centre by 0.1 eV, or by 0.3 for an early metal's d and 0.7 for a metal's p."}, "notes": ["Our DFT code projects the states on free atoms' orbitals, made orthogonal by Löwdin's method, and our own script averages over energy, so counts and shares are approximate.", "A shell's centre is the mean energy of the middle 80% of its filled states, over all its element's atoms, and its marks are the means around their 10% and 90% points. Its count includes its share of the bonds, so a formally empty shell has one too.", "Energies are from the Fermi level, and states are counted down to −12 eV, or −17 for Ba 5p, As 4s and As 4p. A shell may have gaps between its marks, so its centre is a mean and needn't be a level. Weight in a distant band can pull a mark far out, and the centre too.", "Densities of states are of both spins, and are converged to about 5%, except beside narrow peaks and in dips. Those at the Fermi level are averaged over about 0.1 eV, so beside a steep edge they take in its tail.", "The rest of the states lies in shells that aren't named, such as most elements' outer s, or in no orbital, as between the atoms. Most metals' empty p shells aren't projected on, so their neighbours' counts and shares take in part of that weight.", "The empty d shell of Ba is projected on for the shares, and not for the counts.", "The d shell of Ba is wide enough to take in part of the neighbours' states, so its weight at the Fermi level can be too high.", "These states are calculated without spin–orbit coupling, which would split Ba 5p."], "values": {"filled_shells": {"Ba 5p": {"electrons_per_atom": 6.0, "centre_eV": -13.46, "lower_mark_eV": -14.0, "upper_mark_eV": -12.4}, "Cu 3d": {"electrons_per_atom": 9.8, "centre_eV": -2.94, "lower_mark_eV": -3.9, "upper_mark_eV": -1.8}, "As 4s": {"electrons_per_atom": 1.7, "centre_eV": -10.64, "lower_mark_eV": -12.9, "upper_mark_eV": -6.7}, "As 4p": {"electrons_per_atom": 4.3, "centre_eV": -2.6, "lower_mark_eV": -5.8, "upper_mark_eV": -0.6}}, "states_at_the_fermi_level_per_eV_per_atom": 0.23, "mean_states_per_eV_per_atom_in_ranges_from_the_fermi_level": {"−1.5 to 0 eV": 0.56, "−0.3 to 0 eV": 0.32, "0 to 0.3 eV": 0.2, "0 to 1.5 eV": 0.28}, "shares_at_the_fermi_level_percent": {"As 4p": 61, "Ba 5d": 19, "Cu 3d": 13, "As 4s": 2, "the rest": 6}, "states_at_the_fermi_level_per_eV_per_atom_of_its_element": {"Ba 5d": 0.15, "Cu 3d": 0.11, "As 4s": 0.009, "As 4p": 0.33}}, "structure": {"cell": {"a": 4.159, "b": 22.147, "c": 7.532}, "sites": [["Ba", "4c", 0, 0.0356, 0.25], ["Ba", "4c", 0, 0.8135, 0.25], ["Cu", "8f", 0, 0.3392, 0.5947], ["As", "4c", 0, 0.1938, 0.25], ["As", "8f", 0, 0.4223, 0.0922]], "relaxed_in": "r²SCAN+rVV10", "starting_structure": "a calculated one from the Alexandria database"}, "ground_state": {"method": "r²SCAN+rVV10", "program": "our DFT code", "energy_above_hull_meV_per_atom": 84, "magnetic_order": "none"}, "notes_on_the_results": {"notes": ["Within 1.5 eV of the Fermi level the density of states, per eV and atom and averaged over about 0.1 eV, is highest (0.96) at −0.95 eV. Within 1.5 eV of the Fermi level it is lowest (0.15) at +0.40 eV."]}, "run_times": {"this_property": ["Our DFT code, r²SCAN+rVV10 single point with density of states, 2 runs (14 atoms, 405 k-points, 2,304-point k-mesh for the density of states): 70 s to 2.6 min each on 16 vCPUs.", "Of these, the runs added for the analysis of the shells (methods run: r²SCAN+rVV10) used 42 vCPU-minutes.", "Of these, the runs added for the analysis of the Fermi level (methods run: r²SCAN+rVV10) used 19 vCPU-minutes.", "A calculation may also rest on runs that weren't added for it."]}}